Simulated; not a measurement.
{"formula": "YScCr2O6", "space_group": "R3", "property": "orbital make-up of the electronic states", "method": {"name": "r²SCAN+U (U = 1 eV on Cr), with Löwdin's projections of the states", "program": "our DFT code", "known_error": "In our tests on eleven compounds of Cr to Ni, VASP's U, which acts on other orbitals than our DFT code's, gave the d states 1 to 9 points more of the valence edge, in one made the lowest empty state another band's, and moved the d states' centre up by up to 0.4 eV and the anion's p down by up to 0.6 in the five where those were compared, while another choice of orbitals often changes a share by 10 to 60% of itself."}, "notes": ["Our DFT code projects the states on free atoms' orbitals, made orthogonal by Löwdin's method, and our own script averages over energy, so counts and shares are approximate.", "A shell's centre is the mean energy of the middle 80% of its filled states, over all its element's atoms, and its marks are the means around their 10% and 90% points. Its count includes its share of the bonds, so a formally empty shell has one too.", "What a shell has below the lowest energy that is counted, as in the 2s bands of N, O and F, is left out, so its count can be short.", "Energies are from the valence-band top, and states are counted down to −12 eV. A shell may have gaps between its marks, so its centre is a mean and needn't be a level. Weight in a distant band can pull a mark far out, and the centre too.", "The U lowers the filled states of the shell that it acts on and raises the empty ones, so these figures depend on its size.", "The shares of the highest filled and the lowest empty state are means over any states that are degenerate with them. Those within 0.3 eV can differ, since a flatter band nearby can outweigh that state.", "The rest of the states lies in shells that aren't named, such as most elements' outer s, or in no orbital, as between the atoms. Most metals' empty p shells aren't projected on, so their neighbours' counts and shares take in part of that weight.", "The d shells of Y and Sc are wide enough to take in part of the neighbours' states, so their weight in the filled states can be too high.", "The remaining notes are on the crystal's structure and ground state.", "In our tests on oxides, the gap in r²SCAN with a U missed measured ones by 0.5 eV on average, and was about as often too wide as too narrow.", "r²SCAN+U can choose the wrong magnetic order, or give one to a crystal that really has none."], "structure": {"cell": {"a": 5.29, "c": 13.541}, "sites": [["Y", "3a", 0, 0, 0], ["Sc", "3a", 0, 0, 0.4866], ["Cr", "3a", 0, 0, 0.2746], ["Cr", "3a", 0, 0, 0.7774], ["O", "9b", 0.0134, 0.3824, 0.5343], ["O", "9b", 0.0201, 0.607, 0.0373]], "relaxed_in": "r²SCAN+U (U = 1 eV on Cr)", "starting_structure": "a calculated one from the Alexandria database"}, "values": {"filled_shells": {"Y 4d": {"electrons_per_atom": 1.2, "centre_eV": -3.73, "lower_mark_eV": -5.4, "upper_mark_eV": -1.6}, "Sc 3d": {"electrons_per_atom": 1.2, "centre_eV": -3.57, "lower_mark_eV": -5.3, "upper_mark_eV": -1.5}, "Cr 3d": {"electrons_per_atom": 4.1, "centre_eV": -2.22, "lower_mark_eV": -5.0, "upper_mark_eV": -0.1}, "O 2p": {"electrons_per_atom": 5.0, "centre_eV": -3.24, "lower_mark_eV": -5.1, "upper_mark_eV": -1.3}}, "shares_within_0.3_eV_of_the_valence_band_top_percent": {"Cr 3d": 61, "O 2p": 33, "Sc 3d": 2, "Y 4d": 1, "the rest": 4}, "shares_within_0.3_eV_of_the_conduction_band_bottom_percent": {"Cr 3d": 74, "O 2p": 11, "Sc 3d": 3, "Y 4d": 2, "the rest": 10}, "shares_of_the_highest_filled_state_percent": {"Cr 3d": 59, "O 2p": 36, "Sc 3d": 1, "the rest": 4}, "shares_of_the_lowest_empty_state_percent": {"Cr 3d": 78, "O 2p": 8, "Sc 3d": 2, "Y 4d": 1, "the rest": 11}}, "ground_state": {"method": "r²SCAN+U", "program": "our DFT code", "energy_above_hull_meV_per_atom": 63, "magnetic_order": "antiferromagnetic"}, "run_times": {"this_property": ["Our DFT code, r²SCAN+U single point with density of states (20 atoms, 6×6×6 k-mesh, 12×12×12 k-mesh for the density of states, spin-polarised): 95 s on 16 vCPUs (AMD EPYC)."]}}